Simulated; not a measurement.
{"formula": "ScHfIn6", "space_group": "P4/mmm", "property": "orbital make-up of the electronic states", "method": {"name": "r²SCAN, with Löwdin's projections of the states", "program": "our DFT code", "known_error": "In our tests on 61 crystals, our DFT code and VASP agreed within 0.05 eV on a centre and 1 point on a share nine times in ten, but another choice of orbitals often changes a share by 10 to 60% of itself, and typically moves a centre by 0.1 eV, or by 0.3 for an early metal's d and 0.7 for a metal's p."}, "notes": ["Our DFT code projects the states on free atoms' orbitals, made orthogonal by Löwdin's method, and our own script averages over energy, so counts and shares are approximate.", "A shell's centre is the mean energy of the middle 80% of its filled states, over all its element's atoms, and its marks are the means around their 10% and 90% points. Its count includes its share of the bonds, so a formally empty shell has one too.", "Energies are from the Fermi level, and states are counted down to −17 eV. A shell may have gaps between its marks, so its centre is a mean and needn't be a level. Weight in a distant band can pull a mark far out, and the centre too.", "Densities of states are of both spins, and are converged to about 5%, except beside narrow peaks and in dips. Those at the Fermi level are averaged over about 0.1 eV, so beside a steep edge they take in its tail.", "The rest of the states lies in shells that aren't named, such as most elements' outer s, or in no orbital, as between the atoms. Most metals' empty p shells aren't projected on, so their neighbours' counts and shares take in part of that weight.", "The d shell of Sc is wide enough to take in part of the neighbours' states, so its weight in the filled states and at the Fermi level can be too high.", "These states are calculated without spin–orbit coupling, which would split Hf 5d and In 5p."], "structure": {"cell": {"a": 4.48, "c": 8.925}, "sites": [["Sc", "1a", 0, 0, 0], ["Hf", "1b", 0, 0, 0.5], ["In", "1c", 0.5, 0.5, 0], ["In", "1d", 0.5, 0.5, 0.5], ["In", "4i", 0, 0.5, 0.2508]], "relaxed_in": "r²SCAN", "starting_structure": "a calculated one from the Alexandria database"}, "values": {"filled_shells": {"Sc 3d": {"electrons_per_atom": 2.0, "centre_eV": -1.92, "lower_mark_eV": -5.3, "upper_mark_eV": -0.4}, "Hf 5d": {"electrons_per_atom": 3.2, "centre_eV": -2.38, "lower_mark_eV": -6.0, "upper_mark_eV": -0.5}, "In 5s": {"electrons_per_atom": 1.1, "centre_eV": -5.9, "lower_mark_eV": -9.4, "upper_mark_eV": -1.6}, "In 5p": {"electrons_per_atom": 2.1, "centre_eV": -3.83, "lower_mark_eV": -8.2, "upper_mark_eV": -1.0}}, "states_at_the_fermi_level_per_eV_per_atom": 0.31, "mean_states_per_eV_per_atom_in_ranges_from_the_fermi_level": {"−1.5 to 0 eV": 0.38, "−0.3 to 0 eV": 0.35, "0 to 0.3 eV": 0.43, "0 to 1.5 eV": 0.66}, "shares_at_the_fermi_level_percent": {"In 5p": 36, "Hf 5d": 20, "Sc 3d": 20, "In 5s": 18, "the rest": 5}, "states_at_the_fermi_level_per_eV_per_atom_of_its_element": {"Sc 3d": 0.49, "Hf 5d": 0.51, "In 5s": 0.077, "In 5p": 0.15}}, "ground_state": {"method": "r²SCAN", "program": "our DFT code", "energy_above_hull_meV_per_atom": 44, "magnetic_order": "none"}, "notes_on_the_results": {"notes": ["Within 1.5 eV of the Fermi level the density of states, per eV and atom and averaged over about 0.1 eV, is highest (1.19) at the upper end of that range. Within 1.5 eV of the Fermi level it is lowest (0.29) at −0.05 eV."]}, "run_times": {"this_property": ["Our DFT code, r²SCAN single point with density of states (8 atoms, 256 k-points, 1,800-point k-mesh for the density of states): 19 s on 16 vCPUs (AMD EPYC)."]}}